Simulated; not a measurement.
{"formula": "NdBi2O4I", "space_group": "P4/mmm", "property": "point defect", "of": {"defect": "Te on I's site"}, "method": {"name": "HSE06 supercell at one k-point, with the atoms held where r²SCAN left them after a search in PBEsol, and corrected for its size", "program": "VASP 6.6.1, with our DFT code for the band gap and the permittivities, and pydefect 0.10.1 for the correction", "known_error": "Only two deep acceptors' levels were checked, which were 0.06 and 0.13 eV deeper than measured; it binds localised holes less deeply than our study in r²SCAN, by up to 2 eV in the widest gaps."}, "notes": ["Charges from +3 to −1 were calculated, in a supercell of 64 atoms whose images lie 11.3 Å apart. There, at one mean-value k-point, away from Γ, VASP relaxed 16 defect structures with PBEsol, and then, with r²SCAN, the best at each charge that the defect held. A relaxation stops, often at its first step in the second functional, once it is predicted to gain under 4 meV more in the first or 8 meV in the second, and that gain is counted. One that runs out of steps may have up to 50 meV left. The size correction (after Kumagai and Oba) uses a static permittivity of 17 to 37 by axis.", "Each charge's spin was chosen at a k-point that splits degenerate levels, and in PBEsol unless another came close there, so a higher one may be the true one. Only the nearest neighbours are listed, so longer bonds may be left out.", "The remaining notes are on the crystal's structure and ground state.", "Nd is calculated as trivalent, with its 4f electrons held in the core, so their moment and levels are left out. Its PAW file is pslibrary's, regenerated with an added f projector that was set by agreement with VASP.", "The gap in r²SCAN is typically 20 to 30% too narrow, by our tests.", "With spin–orbit coupling a gap in r²SCAN is usually too narrow, so it needn't be nearer the real one than the gap without.", "The ground state's values with spin–orbit coupling are our DFT code's without it, plus the changes that VASP finds in r²SCAN, since our DFT code can't add it with our PAW files that hold 4f electrons in the core."], "caution": "Some of these results are doubtful; see the notes after them.", "structure": {"cell": {"a": 3.978, "c": 9.744}, "sites": [["Nd", "1a", 0, 0, 0], ["Bi", "2h", 0.5, 0.5, 0.2587], ["O", "4i", 0, 0.5, 0.1499], ["I", "1b", 0, 0, 0.5]], "relaxed_in": "r²SCAN", "starting_structure": "a measured one from the Crystallography Open Database"}, "values": {"host_band_gap_eV": 2.04, "stable_charges": [3, 2, 1, 0, -1], "transition_levels": [{"charges": "+3/+2", "above_valence_band_eV": 0.03, "below_conduction_band_eV": 2.01}, {"charges": "+2/+1", "above_valence_band_eV": 0.15, "below_conduction_band_eV": 1.89}, {"charges": "+1/0", "above_valence_band_eV": 0.59, "below_conduction_band_eV": 1.45}, {"charges": "0/-1", "above_valence_band_eV": 1.17, "below_conduction_band_eV": 0.87}]}, "ground_state": {"method": "r²SCAN", "program": "our DFT code", "energy_above_hull_meV_per_atom": 0, "magnetic_order_without_4f_moments": "none"}, "notes_on_the_results": {"notes": ["VASP then ran HSE06 on six of the defect's structures and on the perfect cell, with the atoms held. Those are the states that were stable in r²SCAN or might become so, and the hybrid hasn't tested any other charge. The valence-band top is the perfect cell's highest level, moved by r²SCAN's step from its k-point to the true top, and the gap of 2.0 eV is HSE06's by our DFT code. These values leave out spin–orbit coupling, which narrows the ground state's gap by 0.34 eV. The 4f electrons of Nd are held in the core, so any band edge, level or trapping that they would bring is left out.", "As the Fermi level rises through the gap, the defect's charge goes from +3 to +2, then +1, then 0, then −1. (+3/+2) lies 0.03 eV above the valence-band top and 2.01 eV below the conduction-band bottom. (+2/+1) lies 0.15 eV above the valence-band top and 1.89 eV below the conduction-band bottom. (+1/0) lies 0.59 eV above the valence-band top and 1.45 eV below the conduction-band bottom. (0/−1) lies 1.17 eV above the valence-band top and 0.87 eV below the conduction-band bottom.", "Counting from the valence-band top, the study from r²SCAN's energies, in the same gap, has (+1/0) unsettled at 0.60 eV; (0/−1) at 1.19 eV. That study's energy at a charge of 0 isn't plain r²SCAN's, whose self-interaction tends to spread a carrier. The trapped hole's energy is taken from its orbital, as calculated in the same structure without that carrier.", "At a charge of −1, it has 8 Bi at 3.61 Å, 8 O at 3.96 Å, 4 I at 4.00 Å and 2 Nd at 4.89 Å, where I had 8 Bi at 3.67 Å, 8 O at 3.95 Å, 4 I at 3.98 Å and 2 Nd at 4.87 Å. At a charge of 0, with one unpaired electron and 66% of the atoms' spin on one Te, it has 8 Bi at 3.65 Å, 4 I at 3.84 to 4.00 Å, 8 O at 3.95 to 3.98 Å and 2 Nd at 4.90 Å, where I had 8 Bi at 3.67 Å, 8 O at 3.95 Å, 4 I at 3.98 Å and 2 Nd at 4.87 Å. At a charge of +1, with two unpaired electrons and 64% of the atoms' spin on one Te, it has 8 Bi at 3.69 Å, 4 I at 3.79 to 3.82 Å, 8 O at 3.97 Å and 2 Nd at 4.90 Å, where I had 8 Bi at 3.67 Å, 8 O at 3.95 Å, 4 I at 3.98 Å and 2 Nd at 4.87 Å. At a charge of +2, with one unpaired electron and 60% of the atoms' spin on one Te, it has 4 I at 3.19 to 3.75 Å, 8 Bi at 3.74 Å, 8 O at 3.97 to 4.03 Å and 2 Nd at 4.93 Å, where I had 8 Bi at 3.67 Å, 8 O at 3.95 Å, 4 I at 3.98 Å and 2 Nd at 4.87 Å, and 2 I atoms have moved 0.7 to 0.8 Å towards the defect's site. At a charge of +3, it has 4 I at 3.15 Å, 8 Bi at 3.77 Å, 8 O at 4.02 Å and 2 Nd at 4.95 Å, where I had 8 Bi at 3.67 Å, 8 O at 3.95 Å, 4 I at 3.98 Å and 2 Nd at 4.87 Å, and 4 I atoms have moved 0.8 Å towards the defect's site.", "With self-interaction taken out, the study in r²SCAN traps a hole 1.19 eV from the valence-band top, at a charge of 0. Methods can differ by half an eV or more on such a carrier, even on one structure.", "That near the valence-band top, and at so high a charge, (+3/+2) and (+2/+1) may not lie in the gap at all, given the error of the correction for the cell's size.", "The charge +2 is stable by only 0.06 eV, which is within this method's error, so it may not be stable at all.", "The remaining notes are on the crystal's structure and ground state.", "The ground state's band edges weren't searched for again with spin–orbit coupling, so its gap with that may be too wide."]}, "run_times": {"this_property": ["Our DFT code, r²SCAN single point, 2 runs (8 atoms): 6 s (64 k-points) and 10 s (256 k-points) on 4 vCPUs (Intel Xeon).", "Our DFT code, HSE06 single point with band energies (8 atoms, 64 k-points, bands at 1 k-point): 30 s on 16 vCPUs (Intel Xeon).", "Our DFT code, r²SCAN single point with band energies (8 atoms, 150 k-points, bands at 4 k-points): 7 s on 4 vCPUs (Intel Xeon).", "Our DFT code, r²SCAN DFPT Γ-point phonons, permittivity and Born charges with their ground state (8 atoms, 100 k-points, 400-point k-mesh for the field's response in a reduced basis, 864-point k-mesh for the sum of the electric susceptibility): 2.0 min on 16 vCPUs (AMD EPYC).", "pydefect, finite-size charge corrections, 28 runs: 2 to 5 s each on 4 vCPUs, summing to 75 s.", "Its runs, timed or not, include those on the perfect crystal, and the semilocal search for the defect's structures."]}}